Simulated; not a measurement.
{"formula": "SrMgTe2", "space_group": "R-3m", "property": "orbital make-up of the electronic states", "method": {"name": "r²SCAN+rVV10, with Löwdin's projections of the states", "program": "our DFT code", "known_error": "In our tests on 61 crystals, our DFT code and VASP agreed within 0.05 eV on a centre and 1 point on a share nine times in ten, but another choice of orbitals often changes a share by 10 to 60% of itself, and typically moves a centre by 0.1 eV, or by 0.3 for an early metal's d and 0.7 for a metal's p."}, "notes": ["Our DFT code projects the states on free atoms' orbitals, made orthogonal by Löwdin's method, and our own script averages over energy, so counts and shares are approximate.", "A shell's centre is the mean energy of the middle 80% of its filled states, over all its element's atoms, and its marks are the means around their 10% and 90% points. Its count includes its share of the bonds, so a formally empty shell has one too.", "Energies are from the valence-band top, and states are counted down to −17 eV. A shell may have gaps between its marks, so its centre is a mean and needn't be a level. Weight in a distant band can pull a mark far out, and the centre too.", "The shares of the highest filled and the lowest empty state are means over any states that are degenerate with them. Those within 0.3 eV can differ, since a flatter band nearby can outweigh that state.", "The rest of the states lies in shells that aren't named, such as most elements' outer s, or in no orbital, as between the atoms. Most metals' empty p shells aren't projected on, so their neighbours' counts and shares take in part of that weight.", "The empty d shell of Sr is projected on for the shares, and not for the counts.", "The d shell of Sr is wide enough to take in part of the neighbours' states, so its weight in the filled states can be too high.", "These states are calculated without spin–orbit coupling, which would split Te 5p.", "The remaining notes are on the crystal's structure and ground state.", "The gap in r²SCAN+rVV10 is typically 20 to 30% too narrow, by our tests.", "With spin–orbit coupling a gap in r²SCAN+rVV10 is usually too narrow, so it needn't be nearer the real one than the gap without."], "values": {"filled_shells": {"Te 5s": {"electrons_per_atom": 1.9, "centre_eV": -10.21, "lower_mark_eV": -10.7, "upper_mark_eV": -9.5}, "Te 5p": {"electrons_per_atom": 5.4, "centre_eV": -1.77, "lower_mark_eV": -3.4, "upper_mark_eV": -0.7}}, "shares_within_0.3_eV_of_the_valence_band_top_percent": {"Te 5p": 95, "Sr 4d": 3, "the rest": 2}, "shares_within_0.3_eV_of_the_conduction_band_bottom_percent": {"Sr 4d": 73, "Te 5p": 4, "the rest": 23}, "shares_of_the_highest_filled_state_percent": {"Te 5p": 97, "the rest": 2}, "shares_of_the_lowest_empty_state_percent": {"Sr 4d": 81, "Te 5p": 2, "the rest": 16}}, "structure": {"cell": {"a": 4.443, "c": 21.936}, "sites": [["Sr", "3a", 0, 0, 0], ["Mg", "3b", 0, 0, 0.5], ["Te", "6c", 0, 0, 0.2395]], "relaxed_in": "r²SCAN+rVV10", "starting_structure": "a calculated one from the Alexandria database"}, "ground_state": {"method": "r²SCAN+rVV10", "program": "our DFT code", "energy_above_hull_meV_per_atom": 57, "magnetic_order": "none"}, "run_times": {"this_property": ["Our DFT code, r²SCAN+rVV10 single point with density of states, 2 runs (4 atoms, 7×7×7 k-mesh, 15×15×15 k-mesh for the density of states): 10 to 12 s each on 16 vCPUs (AMD EPYC).", "Of these, the runs added for the analysis of the shells (methods run: r²SCAN+rVV10) used 2.7 vCPU-minutes.", "Of these, the runs added for the analysis of the band edges (methods run: r²SCAN+rVV10) used 3.2 vCPU-minutes.", "A calculation may also rest on runs that weren't added for it."]}}